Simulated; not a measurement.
{"series": "Films of NiAs (space group P6_3/mmc) with diffuse faces", "what_changes": "the face and the current's direction", "about": "These values are gathered from the members' own records, and the series may have further members that aren't given here. A pair of members is compared in the methods that have both. The methods disagree on it if two put it in opposite orders, each by more than any stated margin, and it's otherwise too close to tell if one is within that margin. Signs are counted likewise. A percentage is null where the mean size is within the margin. Agreement between methods doesn't show that they're right.", "quantities": [{"quantity": "the resistivity at 10 nm and 295 K, in µΩ cm", "methods_and_checks": ["Plane-wave PAW DFT, on perfect crystals, each at its functional's own 0 K lattice. Each film or square line is a flawless single crystal at 295 K, with the bulk's bands, and with walls that are assumed to scatter every electron diffusely. Grain boundaries, liners, surface states and confinement are left out, so the narrowest widths only show that model's limit. It's solved in the relaxation-time approximation, in which each state takes the transport time of the nearest patch of the Fermi surface in the bulk's full Boltzmann solution for scattering by phonons. A mean is over 192 evenly spread orientations, as for long grains in series. This model passed its lab check on elemental metals' films. With diffuse faces the main method differed from 16 measured rises in resistivity of thin single-crystal films, of 6 elemental metals and nearly all from one laboratory, by 39% on average (12 too low), where our limit for passing is 50%, and gave about half of the one magnet's. It differed from 12 less certain values by a factor of 1.5 on average. An earlier study of this model missed a stricter limit on more films. Lines are unchecked. No compound has a firm check. The indices count a conventional cell whose a, b and c are 3.60, 3.60 and 5.01 Å. Its lattice has imaginary harmonic phonons at 295 K in PBEsol and RPBE, of up to 2.5i meV. Whether the real crystal keeps this structure wasn't calculated."], "members": [{"member": "(0001), with the current along [11-20]", "r²SCAN": 21.4}, {"member": "(0001), with the current at right angles to [11-20]", "r²SCAN": 21.4}, {"member": "(10-10), with the current along [-12-10]", "r²SCAN": 18.8}, {"member": "(10-10), with the current at right angles to [-12-10]", "r²SCAN": 18.0}, {"member": "(11-20), with the current along [0001]", "r²SCAN": 18.4}, {"member": "(11-20), with the current at right angles to [0001]", "r²SCAN": 19.7}, {"member": "(10-11), with the current along [-12-10]", "r²SCAN": 19.7}, {"member": "(10-11), with the current at right angles to [-12-10]", "r²SCAN": 17.6}]}]}